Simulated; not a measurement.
{"formula": "MnO(PO4)", "space_group": "C2/c", "property": "refractive index and optical absorption", "method": {"name": "r²SCAN+U by independent particles, moved to HSE06's gap, without excitons, local fields, phonons or spin–orbit coupling", "program": "dft", "known_error": "We have no test on magnets, and in our tests on 54 other crystals with direct gaps over 1.2 eV, it missed the refractive index measured below the gap by 3% on average."}, "notes": ["The onsets share the error of HSE06's gap. In our tests on 44 magnetic insulators of 3d metals, HSE06 missed the measured gap, mostly an edge of absorption, by 0.7 eV on average, and was usually too wide.", "The remaining notes are on the crystal's structure and ground state.", "A non-collinear magnetic order, of which none was calculated, may be lower.", "In our tests on oxides, the gap in r²SCAN with a U missed measured ones by 0.5 eV on average, and was about as often too wide as too narrow.", "r²SCAN+U can choose the wrong magnetic order, or give one to a crystal that really has none."], "caution": "Some of these results are doubtful; see the notes after them.", "structure": {"cell": {"a": 7.088, "b": 7.048, "c": 7.063, "beta": 119.26}, "sites": [["Mn", "4c", 0.25, 0.25, 0], ["P", "4e", 0, 0.1249, 0.25], ["O", "4e", 0, 0.6621, 0.25], ["O", "8f", 0.1052, 0.2627, 0.1598], ["O", "8f", 0.1717, 0.0041, 0.4333]], "relaxed_in": "r²SCAN+U (U = 1.7 eV on Mn)", "starting_structure": "a calculated one from the Open Quantum Materials Database"}, "values": {"refractive_index_at_long_wavelengths": 2.14, "electronic_permittivity": 4.58, "refractive_index_at_589_nm": 2.31, "refractive_index_at_589_nm_by_polarisation": {"at 6° from b": 2.26, "at 6° from a": 2.31, "nearly perpendicular to the ab plane": 2.37}, "birefringence_at_long_wavelengths": 0.096, "birefringence_at_589_nm": 0.119, "abbe_number": null, "onset_of_direct_absorption_at_1_per_μm_eV": 2.28, "onset_above_band_gap_eV": 0.07, "onset_of_direct_absorption_at_10_per_μm_eV": 3.45, "direct_absorption_at_589_nm_per_μm": 0, "efficiency_of_an_ideal_solar_cell_0.5_μm_thick_by_direct_absorption_percent": 16.1}, "ground_state": {"method": "r²SCAN+U", "program": "dft", "energy_above_hull_meV_per_atom": 165, "magnetic_order": "antiferromagnetic"}, "notes_on_the_results": {"notes": ["Every transition is moved up by 1.61 eV, which makes the least direct gap 2.23 eV, as in HSE06. The band gap in HSE06 is 2.21 eV, and without phonons nothing is absorbed between the two.", "The transition across r²SCAN+U's least direct gap is forbidden or nearly so: its Kane energy 2|p|²/m is under 0.01 eV. No transition at that point up to 3.0 eV higher has a mean Kane energy of 1 eV.", "Some polarisation reaches 1 per μm at 2.25 eV, and at 2.47 eV all of them do, a spread of 0.22 eV. The first polarisation lies at 24° from b and the last at 11° from a, 68° apart.", "Up to 9 eV, the mean ε₂, smoothed by 0.1 eV, has peaks of 5.8 at 5.3 eV, 4.4 at 6.7 eV and 1.7 at 8.6 eV.", "The mean index rises by 0.0989 from 656 to 486 nm, for an Abbe number of 13.3, which doesn't count, since the crystal absorbs at or near those wavelengths.", "Sunlight (AM1.5G) offers 10.5 mA/cm² above the band gap of 2.21 eV, of which a film 500 nm thick on a mirror, with no reflection at its front, absorbs 9.1. With only the radiative loss of a perfect absorber with that gap, a film's efficiency would be 16.1%. That is as uncertain as the absorption near the edge.", "The shift exceeds the gap that it corrects, so the strength of the absorption near the edge is uncertain. Where that absorption is strong, the index is uncertain too, even at long wavelengths. In a magnet one shift for all transitions is crude, and those within an ion's own shell, which colour many such crystals, are missing. Its magnetic order, with its orbitals, has less symmetry than the given structure, and so adds to any difference between polarisations. Domains, or warmth, would average that part out.", "The remaining notes are on the crystal's structure and ground state.", "In its magnetic order, a distortion shifts atoms by up to 0.01 Å, which is averaged out in the structure that is given."]}, "run_times": {"this_property": ["HSE06 single point with band energies (28 atoms, 30 k-points, bands at 9 k-points, spin-polarised): 62 s on 16 vCPUs (AMD EPYC).", "r²SCAN+U single point with independent-particle optics (28 atoms, 144 k-points, 192 bands, k·p interpolation between the k-points, spin-polarised): 2.6 min on 16 vCPUs (AMD EPYC).", "r²SCAN+U single point with independent-particle optics (28 atoms, 144 k-points, 1 k-point for the optics, 55 empty bands, spin-polarised): 2.2 min on 16 vCPUs (AMD EPYC).", "Together these used 93 vCPU-minutes."]}}